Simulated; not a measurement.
{"formula": "NiAuF", "space_group": "Pmn2_1", "property": "relaxed structure and formation energy", "method": {"name": "r²SCAN", "program": "dft", "known_error": "On oxides and halides in our tests, it missed measured formation enthalpies by 0.07 eV per atom and volumes by 1% on average. Its competing phases and elements may have used any of our builds. Put on one zero, their energies agreed within 0.13 meV per atom in nine of ten, but about one magnetic run in fifty ended in another state."}, "notes": ["The values with spin–orbit coupling rest on a further run, with no atom moved and the spins started along c. All the others leave it out.", "The hull is built from a list of measured and predicted phases of these elements, in the same method. Most of those were relaxed by a learned potential and then loosely by DFT, which in a few left the potential's cell as it was.", "In our tests the cohesive energies of 22 transition metals missed by 0.4 eV per atom on average, and a compound carries its elements' errors in proportion.", "The states at the Fermi level are averaged over about 0.1 eV.", "The formation energy is relative to ferromagnetic fcc Ni, fcc Au and F₂ molecules.", "Our list of phases has no other structure of this formula, so none was compared.", "Without a U, r²SCAN can turn an insulating oxide or halide with moments into a metal.", "r²SCAN can give a metal moments that are too large, or that the real one lacks, and can choose the wrong order."], "structure": {"cell": {"a": 2.846, "b": 6.611, "c": 4.603}, "sites": [["Ni", "2a", 0, 0.1862, 0], ["Au", "2a", 0, 0.5701, 0.1838], ["F", "2a", 0, 0.9452, 0.7409]], "relaxed_in": "r²SCAN", "before_relaxation": {"source": "a calculated one from the Alexandria database", "space_group": "Pmn2_1", "cell": {"a": 3.008, "b": 6.87, "c": 4.502}, "sites": [["Ni", "2a", 0, 0.1837, 0], ["Au", "2a", 0, 0.5688, 0.1971], ["F", "2a", 0, 0.9479, 0.7231]]}}, "values": {"formation_energy_eV_per_atom": -0.861, "energy_above_hull_meV_per_atom": 266, "cohesive_energy_eV_per_atom": 3.85, "band_gap_eV": 0.0, "states_at_fermi_level_per_eV_per_atom": 0.27, "unenhanced_sommerfeld_coefficient_mJ_per_K2_per_mol_of_atoms": 0.63, "density_g_per_cm3": 10.53, "volume_Å3_per_atom": 14.44, "magnetic_order": "antiferromagnetic", "kind_of_order_is_decided_in_this_method": true, "net_moment_μB_per_formula_unit": 0.0, "formation_energy_with_spin_orbit_eV_per_atom": -0.863, "band_gap_with_spin_orbit_eV": 0.0, "states_at_fermi_level_with_spin_orbit_per_eV_per_atom": 0.27, "dimensions_of_bonding": 3, "is_polar": true, "nearest_neighbours_Å": {"Ni–F": 1.99, "Ni–Au": 2.6}, "neighbours": {"Ni": "3 F (1 at 1.99 and 2 at 2.00 Å) and 3 Au (2 at 2.60 and 1 at 2.68 Å)", "Au": "3 Ni (2 at 2.60 and 1 at 2.68 Å) and 6 Au (2 at 2.85 and 4 at 2.86 Å)", "F": "3 Ni (1 at 1.99 and 2 at 2.00 Å)"}, "shortest_distances_of_other_pairs_Å": {"Ni–Ni": 2.85}, "lowest_mixture_of_other_formulas": [{"formula": "NiF2", "space_group": "P4_2/mnm", "share_of_atoms": 0.5, "formation_energy_eV_per_atom": -2.256, "structure_is_from": "the Materials Project"}, {"formula": "Au", "share_of_atoms": 0.333}, {"formula": "Ni", "share_of_atoms": 0.167}], "energy_above_that_mixture_meV_per_atom": 266}, "notes_on_the_results": {"notes": ["DFT reaches this structure both by itself and after a learned potential has taken the relaxation's first steps. No distortion of lower symmetry was looked for, except any that an order of spins or orbitals brings, so the crystal may be unstable against one.", "Through its 3 F, Ni shares corners with 6 Ni (Ni–F–Ni 91 to 133°). That count leaves out Au.", "Its electrons could fill whole bands, but these overlap the next by at least 0.95 eV."]}, "run_times": {"relaxation_and_ground_state": ["The learned potential PET-OMat, first guess at the structure, which DFT may not use (6 atoms): 8 s on 4 vCPUs (Intel Xeon).", "r²SCAN single point, 12 runs: from 11 s (6 atoms, 108 k-points, spin-polarised) to 44 s (6 atoms, 1,040 k-points, spin-polarised) on 4 vCPUs (AMD EPYC), summing to 4.8 min.", "r²SCAN single point, 6 runs (spin-polarised): from 15 s (12 atoms, 240 k-points, light settings) to 48 s (24 atoms, 144 k-points, light settings) on 16 vCPUs (AMD EPYC), summing to 2.4 min.", "r²SCAN relaxation, 3 runs (6 atoms, spin-polarised): from 23 s (1,040 k-points, 5 steps) to 28 s (384 k-points, 8 steps) on 16 vCPUs (AMD EPYC), summing to 74 s.", "r²SCAN relaxation (6 atoms, 168 k-points, spin-polarised, 8 steps): 32 s on 4 vCPUs (AMD EPYC).", "r²SCAN single point with band energies (6 atoms, 1,040 k-points, bands at 628 k-points, spin-polarised): 34 s on 16 vCPUs (AMD EPYC).", "r²SCAN single point with density of states (6 atoms, 256 k-points, 2,048-point k-mesh for the density of states, spin-polarised): 22 s on 16 vCPUs (AMD EPYC).", "r²SCAN+SOC single point with density of states (6 atoms, 256 k-points, 2,048-point k-mesh for the density of states): 2.4 min on 16 vCPUs (AMD EPYC).", "Together these used 2.2 vCPU-hours."]}}